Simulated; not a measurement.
{"formula": "LaSe2", "space_group": "P2_1/c", "property": "point defect", "of": {"defect": "I on Se's site", "site": ["Se", "4e", 0.4978, 0.6762, 0.384]}, "method": {"name": "HSE06 supercell at one k-point, with the atoms held where r²SCAN+rVV10 left them after a search in PBEsol, and corrected for its size", "program": "VASP 6.6.1, with our DFT code for the band gap and the permittivities, and pydefect 0.10.1 for the correction", "known_error": "Twenty donors' levels were 0.13 eV from measured ones on average, but the eight deeper than 0.1 eV were 0.3 off and the worst 1.2."}, "notes": ["Only the nearest neighbours are listed, so longer bonds may be left out.", "A shallow level's depth isn't the hybrid's own, since the model takes its mass and permittivity from the study in r²SCAN."], "caution": "Some of these results are doubtful; see the notes after them.", "structure": {"cell": {"a": 8.585, "b": 4.262, "c": 8.516, "beta": 90.16}, "sites": [["La", "4e", 0.2236, 0.2211, 0.3727], ["Se", "4e", 0.1344, 0.7418, 0.1253], ["Se", "4e", 0.4978, 0.6762, 0.384]], "relaxed_in": "r²SCAN+rVV10", "starting_structure": "a calculated one from the Materials Project"}, "values": {"host_band_gap_eV": 0.68, "stable_charges": [1, 0], "further_charges_may_be_stable": true, "transition_levels": [{"charges": "+1/0", "above_valence_band_eV": 0.68, "below_conduction_band_eV": 0.0, "kind": "shallow donor"}]}, "ground_state": {"method": "r²SCAN+rVV10", "program": "our DFT code", "energy_above_hull_meV_per_atom": 0, "magnetic_order": "none"}, "notes_on_the_results": {"notes": ["Charges from +1 to −1 were calculated, in a supercell of 48 atoms whose images lie 12.0 Å apart. There, at one mean-value k-point, away from Γ, VASP relaxed nine defect structures with PBEsol, and then, with r²SCAN+rVV10, the best at each charge that the defect held. A relaxation stops, often at its first step in the second functional, once it is predicted to gain under 4 meV more in the first or 8 meV in the second, and that gain is counted. One that runs out of steps may have up to 50 meV left. The size correction (after Kumagai and Oba) uses a static permittivity of 17 to 41 by axis. Of two sites it is on the one that is lowest at a charge of +1, by 0.03 eV in PBEsol. Its other charges were started only there, and on another site its levels may differ.", "VASP then ran HSE06 on two of the defect's structures and on the perfect cell, with the atoms held. Those are the states that were stable in r²SCAN or might become so, and the hybrid hasn't tested any other charge. The valence-band top is the perfect cell's highest level, moved by r²SCAN's step from its k-point to the true top, and the gap of 0.7 eV is HSE06's by our DFT code.", "As the Fermi level rises through the gap, the defect's charge goes from +1 to 0. (+1/0) is shallow: no deeper state of its electron was found, and a hydrogen-like model with a calculated band mass of 0.41 free-electron masses binds it by under 0.01 eV. No negative state was found to be stable in the gap.", "Counting from the valence-band top, the study from r²SCAN+rVV10's energies, in the same gap, has (+1/0) shallow, under 0.01 eV from the conduction-band bottom by a hydrogen-like model.", "At a charge of +1, it has 7 Se at 3.12 to 3.76 Å and 4 La at 3.19 to 3.34 Å, where Se had 7 Se at 2.48 to 3.82 Å and 4 La at 3.05 to 3.31 Å.", "In HSE06 some of the charge is in a band at a charge of 0, so that state is left out.", "Much of the conduction-band bottom lies on La, whose 4f levels r²SCAN+rVV10 misplaces, so the defect's levels are less sure than usual. At a charge of −1 the extra electrons spread widely from each of the search's usual starting structures that settled in PBEsol, whose conduction band lies too low. So four distorted starting structures were relaxed again at a k-point where that band lies 0.13 eV higher. The lowest structure that kept those electrons localised gave no such state back at the usual k-point, with its atoms held. A DX centre isn't ruled out.", "These further numbers aren't settled. A state at a charge of 0 isn't counted, since some of the charge is in a band. If it is counted, then by HSE06's own states, at +1 and 0, (+1/0) lies 0.49 eV inside the conduction band. The energy of so spread an electron depends on the cell. At its one k-point, the perfect crystal's lowest empty level lies 0.71 eV above the conduction-band bottom, and the electron gains up to 0.10 eV by exchange with itself.", "The remaining notes are on the crystal's structure and ground state.", "In r²SCAN+rVV10, a gap as narrow as this crystal's is often half the real one, or less."]}, "run_times": {"this_property": ["Our DFT code, r²SCAN single point, 2 runs (12 atoms): 10 s (36 k-points) and 18 s (108 k-points) on 4 vCPUs (AMD EPYC).", "Our DFT code, r²SCAN single point with band energies (12 atoms, 72 k-points, bands at 147 k-points): 20 s on 16 vCPUs (AMD EPYC).", "Our DFT code, r²SCAN single point with band energies, 3 runs (12 atoms, 72 k-points): from 13 s (bands at 4 k-points) to 19 s (bands at 31 k-points) on 4 vCPUs (AMD EPYC), summing to 49 s.", "Our DFT code, HSE06 single point with band energies (12 atoms, 72 k-points, bands at 2 k-points): 6.6 min on 16 vCPUs (AMD EPYC).", "Our DFT code, r²SCAN DFPT Γ-point phonons, permittivity and Born charges with their ground state (12 atoms, 72 k-points, 270-point k-mesh for the density and further k-points of its own for the field's response): 4.4 min on 16 vCPUs (AMD EPYC).", "pydefect, finite-size charge corrections, 10 runs: 2 s each on 4 vCPUs, summing to 20 s.", "Its runs, timed or not, include those on the perfect crystal, and the semilocal search for the defect's structures."]}}